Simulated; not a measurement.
{"title": "On amorphous SiO₂ with 1.4 free OH per nm², COF₂ hands one F to one Si atom, while the rest of it bonds to an O atom", "sort": "barrier of a ligand's transfer to an oxide", "process": "A model of a step in thermal atomic layer etching. Materials and reagents are varied systematically, so this pair needn't be a known or workable etch.", "equation": "O* + COF₂ → O–COF* + F*", "notation": "A star marks what is bound to the surface. Each gas is the one written molecule, though some would condense or form dimers, as those of Al and Ga do strongly.", "surface": "amorphous SiO₂ with 1.4 free OH per nm². The reacting atom is one of the top Si atoms, chosen for its low coordination. It starts with 4 O as neighbours. Only paths that hand the ligand to that atom were searched.", "series": [{"series": "On oxides, COF₂ hands one F to a metal atom, while the rest of it bonds to an O atom", "what_changes": "the surface", "here": "amorphous SiO₂ with 1.4 free OH per nm²"}, {"series": "On amorphous SiO₂ with 1.4 free OH per nm², a reagent hands one F to one Si atom, while the rest of it bonds to an O atom", "what_changes": "the reagent", "here": "COF₂"}], "method": {"slab": "The slab was cut from a glass that the learned potential PET-MAD-S 1.6 quenched from the melt, and that r²SCAN+rVV10 relaxed to zero stress. Its lower part is held, and the cut bonds there are capped with H or OH. That potential chose which silanols to condense, and annealed the top, and r²SCAN+rVV10 then chose among several forms. For this record DFT relaxed all but the 34 held atoms of the slab's 95 (Si₂₉H₈O₅₈), in a periodic cell of 12.05 by 12.04 Å at 91° (1.45 nm²) that is 25 Å high.", "dft": "Plane-wave PAW DFT, with a cutoff of 570 eV (around which the plane waves fade out), the Γ point alone, Gaussian smearing of 0.02 eV and a dipole correction. Each gas is one molecule in a box, at the same cutoff. Structures were converged on r²SCAN+rVV10's own forces, to 0.03 eV/Å unless a doubt says otherwise, by our optimiser, in which a learned potential only chooses the next point. Each energy is then a single point with a search for lower electronic states, magnetic ones included. The values in HSE06-D3(BJ), rev-vdW-DF2, RPBE and ωB97M-V are such single points on r²SCAN+rVV10's structures, and not those methods' own minima or saddles. RPBE has no dispersion term, so can put a state that dispersion binds, as it does a large adsorbed molecule, far too high.", "search": "Paths were searched with the potential PET-MAD (PET-MAD-S 1.6, learned from r²SCAN without spin), with D3(BJ) added. From 8 choices of reacting atoms it relaxed 224 poses with the bonds half made, tried to climb from 32 of them to saddles, and drove the bonds from 20 other starts, and found 25 paths, repeats included. The choices were of these sorts: C goes to a terminal O of the same Si atom; C goes to a bridging O of the same Si atom. 3 of the lowest paths were then tried in DFT. The record gives one that runs downhill from the gas if there is one, and otherwise the lowest, preferring those without side reactions. Each saddle has a negative curvature in DFT, and was followed down on both sides. A lower path, or another reaction altogether, may exist. Any barrier between the gas and the path's start wasn't searched for in DFT.", "clusters": "A value “on a cluster” is the slab's in ωB97M-V, plus the named method's less ωB97M-V's on CH6F2O5Si2, which is cut from each structure around the reacting atoms, with H on its 5 cut bonds. A gas is its own cluster. Those runs are the DFT code's, all-electron and scalar-relativistic, with the functionals in x2c-TZVPPall with added diffuse functions, and with no counterpoise correction. CCSD(T) is on restricted Hartree–Fock orbitals, with a frozen core and frozen natural orbitals, in x2c-TZVPPall, and MP2 adds the step to x2c-QZVPPall with diffuse functions, without extrapolating. Whatever the cluster leaves out, such as most of a molecule's binding by dispersion, stays the hybrid's. As a test of the cut, the change from r²SCAN+rVV10 to ωB97M-V in the barrier differs by 0.00 eV between cluster and slab, or 0% of that value.", "zero_point_terms": "They are harmonic, from the vibrations of 11 atoms at and around the reacting bonds, with all the others held.", "warnings": "The optimiser's points go through the program's interface for dynamics, which can warn of a trajectory's energy whenever the search jumps to an unrelated structure. A real change of electronic state at a given structure shows against its single point, and is then listed as a doubt."}, "known_errors": ["This sort of step hasn't been checked against measurements on surfaces.", "A search with twice the effort and another seed led DFT to a highest saddle or a product over 0.1 eV lower in 8 of 28 repeated cases (by up to 1.19 eV), and to another sort of outcome in 3. On bare oxides alone, it found a lower one in 4 of 7. A finer k-mesh changed 14 cases' energies by 0.003 eV on average (0.4% of their mean size), and by at most 0.01.", "Molecules and crystals passed our check of the changes between like cases, against measured or tabulated enthalpies, which include the vibrations that these energies lack. r²SCAN+rVV10's mean errors, with their shares of the enthalpies' mean size, were 0.17 eV (5%) for 19 sublimations of halides, 0.10 eV (9%) for 13 gaseous dimers and adducts, 0.31 eV (33%) for 9 gas reactions that each exchange two to four F for Cl (half of it from InF₃ alone) and 0.33 eV (35%) for 4 reactions that form gaseous acetylacetonates. In the first two groups its values mostly lie above the enthalpies. On r²SCAN+rVV10's structures the four shares were 4, 8, 50 and 52% in HSE06-D3(BJ); 11, 10, 39 and 46% in rev-vdW-DF2; 43, 42, 41 and 53% in RPBE; 4, 5, 35 and 24% in ωB97M-V.", "Energies are electronic ones, extrapolated to no smearing, with no zero-point, thermal or entropy terms and no spin–orbit coupling. They hold for this slab and coverage, and the slab's size wasn't varied for this case.", "Products in which the halogen has also taken the site of one of the surface's O weren't sought, so the series leave out the few that turned up. "], "doubts": ["This is one patch of 1.5 nm² of one glass, whose sites differ from each other and from other patches'. It has strained small rings, and hollows about 5 Å deep. Its two silanols are a vicinal pair, with no hydrogen bond. One top Si is strongly flattened, and may be unusually reactive.", "The reacting Si is in a strained three-membered ring, so it's probably more reactive than most of a silica surface."], "reacting_bonds": {"site_and_mechanism": "C goes to a bridging O of the same Si atom", "bonds_to_form": ["F99–Si79", "C96–O80"], "bonds_to_break": ["C96–F99"], "bonds_free_to_break_or_stay": ["O80–Si79"]}, "outcome": "One saddle was found on the path.", "values": [{"quantity": "barrier", "definition": "The energy of the saddle less that of the path's start.", "eV": {"r²SCAN+rVV10": 1.23, "CCSD(T) on a cluster": 1.51, "HSE06-D3(BJ)": 1.39, "rev-vdW-DF2": 1.21, "RPBE": 1.38, "ωB97M-V": 1.38}, "agreement": "The slab's 4 methods with dispersion span 0.18 eV, or 15% of r²SCAN+rVV10's value.", "zero_point_term_to_add_eV": {"r²SCAN+rVV10": -0.02}}, {"quantity": "saddle's energy from the gas", "definition": "The energy of the saddle less that of the reactants apart. It's negative where the saddle lies below the gas's level.", "eV": {"r²SCAN+rVV10": 0.84, "CCSD(T) on a cluster": 1.14, "HSE06-D3(BJ)": 1.05, "rev-vdW-DF2": 0.9, "RPBE": 1.46, "ωB97M-V": 1.02}, "agreement": "The slab's 4 methods with dispersion agree on the sign, and span 0.21 eV, or 25% of r²SCAN+rVV10's value. RPBE, without dispersion, has the same sign as r²SCAN+rVV10.", "zero_point_term_to_add_eV": {"r²SCAN+rVV10": 0.0}}, {"quantity": "reverse barrier", "definition": "The energy of the saddle less that of the path's end.", "eV": {"r²SCAN+rVV10": 3.15, "CCSD(T) on a cluster": 3.4, "HSE06-D3(BJ)": 3.29, "rev-vdW-DF2": 2.88, "RPBE": 2.88, "ωB97M-V": 3.24}, "agreement": "The slab's 4 methods with dispersion span 0.41 eV, or 13% of r²SCAN+rVV10's value.", "zero_point_term_to_add_eV": {"r²SCAN+rVV10": -0.05}}, {"quantity": "largest rise", "definition": "Each method's own largest rise from one state to a later one, between the reactants and the products, among the states that it calculated. In r²SCAN+rVV10 it's from the path's start to the saddle.", "eV": {"r²SCAN+rVV10": 1.23, "CCSD(T) on a cluster": 1.51, "HSE06-D3(BJ)": 1.39, "rev-vdW-DF2": 1.21, "RPBE": 1.46, "ωB97M-V": 1.38}, "agreement": "The slab's 4 methods with dispersion span 0.18 eV, or 15% of r²SCAN+rVV10's value.", "zero_point_term_to_add_eV": {"r²SCAN+rVV10": -0.02}}, {"quantity": "adsorption energy", "definition": "The energy of the path's start less that of the reactants apart. It's negative where the gas binds, before it reacts. Only places near the reacting sites were searched.", "eV": {"r²SCAN+rVV10": -0.39, "CCSD(T) on a cluster": -0.36, "HSE06-D3(BJ)": -0.34, "rev-vdW-DF2": -0.3, "RPBE": 0.08, "ωB97M-V": -0.37}, "agreement": "The slab's 4 methods with dispersion agree on the sign, and span 0.09 eV, or 23% of r²SCAN+rVV10's value. RPBE, without dispersion, has the opposite sign to r²SCAN+rVV10.", "zero_point_term_to_add_eV": {"r²SCAN+rVV10": 0.03}}, {"quantity": "reaction energy", "definition": "The energy of the path's end less that of the reactants apart. It's negative where the step releases energy. The product is the minimum in which this path ends, and may not be the lowest.", "eV": {"r²SCAN+rVV10": -2.31, "CCSD(T) on a cluster": -2.26, "HSE06-D3(BJ)": -2.24, "rev-vdW-DF2": -1.98, "RPBE": -1.41, "ωB97M-V": -2.22}, "agreement": "The slab's 4 methods with dispersion agree on the sign, and span 0.33 eV, or 14% of r²SCAN+rVV10's value. RPBE, without dispersion, has the same sign as r²SCAN+rVV10.", "zero_point_term_to_add_eV": {"r²SCAN+rVV10": 0.05}}], "rate_constants": {"about": "log₁₀ of rates in s⁻¹ over one saddle at one site, by harmonic transition-state theory. Each takes its method's energies, and r²SCAN+rVV10's quantum vibrations of the atoms that the zero-point terms cover, with those under 50 cm⁻¹ raised to that. The spread is that of the methods with dispersion. It isn't the whole error, since tunnelling, other paths, anharmonic motion and the other atoms' entropy are left out. None is given where a barrier is too low for the theory, or from a molecule that the method binds by under 3kT. They haven't been checked against measurements, and aren't rates of growth or etching.", "tables": [{"of": "From the gas over the saddle. It's for a free site and an ideal gas at 1 Torr, and holds while adsorbed molecules mostly desorb again. None is given where they would mostly fill the site.", "rates": [{"celsius": 150, "log10_per_second": {"r²SCAN+rVV10": -9.6, "CCSD(T) on a cluster": -13.2, "HSE06-D3(BJ)": -12.1, "rev-vdW-DF2": -10.3, "RPBE": -17.0, "ωB97M-V": -11.7}, "spread_in_decades": 3.6}, {"celsius": 250, "log10_per_second": {"r²SCAN+rVV10": -7.6, "CCSD(T) on a cluster": -10.5, "HSE06-D3(BJ)": -9.6, "rev-vdW-DF2": -8.2, "RPBE": -13.5, "ωB97M-V": -9.2}, "spread_in_decades": 2.9}, {"celsius": 350, "log10_per_second": {"r²SCAN+rVV10": -6.2, "CCSD(T) on a cluster": -8.6, "HSE06-D3(BJ)": -7.8, "rev-vdW-DF2": -6.6, "RPBE": -11.2, "ωB97M-V": -7.6}, "spread_in_decades": 2.4}]}, {"of": "From the path's start over the saddle. The molecule can desorb instead, so this doesn't rank gases by how readily they react.", "rates": [{"celsius": 150, "log10_per_second": {"r²SCAN+rVV10": -3.0, "CCSD(T) on a cluster": -6.2, "HSE06-D3(BJ)": -4.8, "rev-vdW-DF2": -2.7, "RPBE": null, "ωB97M-V": -4.8}, "spread_in_decades": 3.5}, {"celsius": 250, "log10_per_second": {"r²SCAN+rVV10": -0.2, "CCSD(T) on a cluster": -2.9, "HSE06-D3(BJ)": -1.7, "rev-vdW-DF2": 0.0, "RPBE": null, "ωB97M-V": -1.7}, "spread_in_decades": 2.9}, {"celsius": 350, "log10_per_second": {"r²SCAN+rVV10": 1.6, "CCSD(T) on a cluster": -0.6, "HSE06-D3(BJ)": 0.4, "rev-vdW-DF2": 1.8, "RPBE": null, "ωB97M-V": 0.4}, "spread_in_decades": 2.4}]}, {"of": "Backwards from the path's end over the saddle.", "rates": [{"celsius": 150, "log10_per_second": {"r²SCAN+rVV10": -25.3, "CCSD(T) on a cluster": -28.3, "HSE06-D3(BJ)": -26.9, "rev-vdW-DF2": -22.1, "RPBE": -22.0, "ωB97M-V": -26.3}, "spread_in_decades": 6.2}, {"celsius": 250, "log10_per_second": {"r²SCAN+rVV10": -18.2, "CCSD(T) on a cluster": -20.6, "HSE06-D3(BJ)": -19.5, "rev-vdW-DF2": -15.6, "RPBE": -15.5, "ωB97M-V": -19.0}, "spread_in_decades": 5.0}, {"celsius": 350, "log10_per_second": {"r²SCAN+rVV10": -13.4, "CCSD(T) on a cluster": -15.4, "HSE06-D3(BJ)": -14.5, "rev-vdW-DF2": -11.2, "RPBE": -11.1, "ωB97M-V": -14.1}, "spread_in_decades": 4.2}]}]}, "states": {"about": "All of these are r²SCAN+rVV10's, unless a key names another method. An atom's number is its place in the cell, and a bonded neighbour is any atom within about 1.3 times the sum of the covalent radii, which at a saddle can be a mere contact. Energies count from the surface before the step, with any arriving gas far away. An imaginary wavenumber is from DFT's curvature along a direction that the optimiser's model gave, so its size is a lower limit. Stiff vibrations are the harmonic ones above 1300 cm⁻¹, of the atoms around the reacting bonds alone. A slab's gap and edges are those of the whole thin slab at its k-points, surface states and underside included, so they aren't the material's own. Where a molecule has no bound empty level, its LUMO is a state of its box. The dipole is the whole cell's, and is positive where its positive end is on top.", "in_order": [{"state": "the surface before the step", "is": "a minimum", "lengths_Å": {"O80–Si79": 1.67}, "stiff_vibrations_per_cm": [3893], "bonded_neighbours_Å": {"Si79": "O94 1.62, O70 1.62, O68 1.65, O80 1.67", "O80": "Si75 1.67, Si79 1.67"}, "bader_charges_e": {"Si79": 3.34, "O80": -1.67}, "gap_eV": {"r²SCAN+rVV10": 5.78, "HSE06-D3(BJ)": 6.88}, "band_edges_from_the_vacuum_eV": {"r²SCAN+rVV10": {"highest_filled": -7.84, "lowest_empty": -2.07}, "HSE06-D3(BJ)": {"highest_filled": -8.77, "lowest_empty": -1.89}}, "dipole_e_Å": -0.31}, {"state": "the arriving gas", "is": "a molecule of COF₂", "lengths_Å": {"C96–F99": 1.32}, "stiff_vibrations_per_cm": [1958], "bonded_neighbours_Å": {"C96": "O97 1.17, F99 1.32, F98 1.32", "F99": "C96 1.32"}, "bader_charges_e": {"C96": 2.49, "F99": -0.65}, "homo_lumo_gap_eV": {"r²SCAN+rVV10": 7.52, "HSE06-D3(BJ)": 9.08}}, {"state": "the path's start", "is": "a minimum", "energy_eV": -0.39, "lengths_Å": {"F99–Si79": 3.45, "C96–O80": 2.9, "C96–F99": 1.31, "O80–Si79": 1.68}, "stiff_vibrations_per_cm": [1924, 3885], "bonded_neighbours_Å": {"Si79": "O70 1.62, O94 1.62, O68 1.65, O80 1.68", "O80": "Si75 1.68, Si79 1.68", "C96": "O97 1.18, F98 1.31, F99 1.31", "F99": "C96 1.31"}, "bader_charges_e": {"Si79": 3.34, "O80": -1.67, "C96": 2.51, "F99": -0.66, "sum over the atoms from the gas": -0.01}, "gap_eV": {"r²SCAN+rVV10": 5.77, "HSE06-D3(BJ)": 6.88}, "dipole_e_Å": -0.14}, {"state": "the saddle", "is": "a saddle", "energy_eV": 0.84, "lengths_Å": {"F99–Si79": 2.05, "C96–O80": 1.63, "C96–F99": 1.58, "O80–Si79": 1.82}, "angles_deg": {"C96–F99–Si79": 98, "O80–Si79–F99": 69, "F99–C96–O80": 86, "Si79–O80–C96": 106}, "imaginary_wavenumber_per_cm": 293, "stiff_vibrations_per_cm": [1876, 3884], "bonded_neighbours_Å": {"Si79": "O94 1.62, O70 1.62, O68 1.66, O80 1.82, F99 2.05", "O80": "C96 1.63, Si75 1.72, Si79 1.82", "C96": "O97 1.18, O80 1.63, F98 1.33, F99 1.58", "F99": "C96 1.58, Si79 2.05"}, "bader_charges_e": {"Si79": 3.34, "O80": -1.45, "C96": 2.3, "F99": -0.67, "sum over the atoms from the gas": -0.29}, "gap_eV": {"r²SCAN+rVV10": 5.83, "HSE06-D3(BJ)": 6.96}, "dipole_e_Å": -0.51}, {"state": "the path's end", "is": "a minimum", "energy_eV": -2.31, "lengths_Å": {"F99–Si79": 1.6, "C96–O80": 1.32, "C96–F99": 3.08, "O80–Si79": 3.4}, "stiff_vibrations_per_cm": [1866, 3892], "bonded_neighbours_Å": {"Si79": "F99 1.60, O70 1.60, O94 1.61, O68 1.62", "O80": "C96 1.32, Si75 1.67", "C96": "O97 1.19, O80 1.32, F98 1.34", "F99": "Si79 1.60"}, "bader_charges_e": {"Si79": 3.36, "O80": -1.41, "C96": 2.42, "F99": -0.88, "sum over the atoms from the gas": -0.34}, "gap_eV": {"r²SCAN+rVV10": 6.0, "HSE06-D3(BJ)": 7.13}, "dipole_e_Å": -0.53}]}, "structures": {"about": "Positions in Å of the reacting groups and the atoms that hold them, with the vacuum along +z. The minima and saddles are r²SCAN+rVV10's. The slab is periodic in its plane, so two bonded atoms may be printed a cell apart.", "the path's start": "O68 11.74 6.11 13.33; O70 9.82 6.10 15.11; Si75 13.24 8.58 14.41; Si79 11.42 6.31 14.93; O80 12.12 7.77 15.37; O94 12.11 5.16 15.84; C96 9.93 9.06 16.76; O97 9.02 9.06 16.01; F98 10.80 10.02 16.90; F99 10.21 8.11 17.62", "the saddle": "O68 11.80 6.18 13.47; O70 9.80 5.96 15.01; Si75 13.35 8.63 14.38; Si79 11.40 6.23 15.08; O80 12.29 7.78 15.43; O94 12.28 5.04 15.71; C96 11.74 8.30 16.87; O97 11.10 9.29 16.88; F98 12.78 8.04 17.66; F99 10.96 6.93 16.95", "the path's end": "O68 11.59 6.02 13.18; O70 9.61 5.00 14.73; Si75 13.35 8.73 14.58; Si79 10.93 5.92 14.66; O80 12.82 8.34 16.11; O94 12.09 5.38 15.62; C96 12.15 9.19 16.86; O97 11.94 10.35 16.69; F98 11.71 8.54 17.94; F99 10.44 7.39 15.05"}, "run_times": ["search for a molecule's low forms with the learned potential OrbMol-v2 (4 atoms): 11 s on 8 vCPUs (AMD EPYC).", "search for the step's paths with the learned potential PET-MAD and D3(BJ) (99 atoms): 2,992 s on 16 vCPUs (AMD EPYC).", "r²SCAN+rVV10 relaxation, with the learned potential PET-MAD choosing the steps, 10 runs (95 to 99 atoms): 39 to 151 s each on 16 vCPUs (AMD EPYC, Intel Xeon).", "r²SCAN+rVV10 single point, with a search for lower electronic states, 13 runs (95 to 99 atoms): 38 to 108 s each on 16 vCPUs (AMD EPYC, AMD EPYC 9755, Intel Xeon).", "r²SCAN+rVV10 relaxation of a molecule in the DFT code, with the learned potential PET-MAD choosing the steps (4 atoms): 28 s on 8 vCPUs (Intel Xeon).", "r²SCAN+rVV10 single point of a molecule in the DFT code, with a search for lower electronic states (4 atoms): 18 s on 8 vCPUs (AMD EPYC).", "r²SCAN+rVV10 search for saddles and their ends in the DFT code, with the learned potential PET-MAD choosing the steps (99 atoms): 843 s on 16 vCPUs (Intel Xeon).", "search for the lowest product with the learned potential PET-MAD and D3(BJ) (99 atoms): 570 s on 16 vCPUs (AMD EPYC).", "rev-vdW-DF2 single point of a molecule in the DFT code, with a search for lower electronic states (4 atoms): 18 s on 8 vCPUs (Intel Xeon).", "RPBE single point of a molecule in the DFT code, with a search for lower electronic states (4 atoms): 13 s on 8 vCPUs (AMD EPYC).", "HSE06-D3(BJ) single point of a molecule in the DFT code, with a search for lower electronic states (4 atoms): 25 s on 8 vCPUs (AMD EPYC).", "ωB97M-V single point of a molecule in the DFT code, with a search for lower electronic states (4 atoms): 54 s on 8 vCPUs (Intel Xeon).", "rev-vdW-DF2 single point, with a search for lower electronic states (95 atoms): 84 s on 16 vCPUs (Intel Xeon).", "RPBE single point, with a search for lower electronic states (95 atoms): 27 s on 16 vCPUs (Intel Xeon).", "HSE06-D3(BJ) single point, with a search for lower electronic states (95 atoms): 12 s on one H100.", "ωB97M-V single point, with a search for lower electronic states (95 atoms): 22 s on one H100.", "rev-vdW-DF2 single points on 3 structures in the DFT code, with a search for lower electronic states (99 atoms): 194 s on 16 vCPUs (AMD EPYC 9755).", "RPBE single points on 3 structures in the DFT code, with a search for lower electronic states (99 atoms): 69 s on 16 vCPUs (AMD EPYC).", "HSE06-D3(BJ) single points on 3 structures in the DFT code, with a search for lower electronic states (99 atoms): 41 s on one H100.", "ωB97M-V single points on 3 structures in the DFT code, with a search for lower electronic states (99 atoms): 78 s on one H100.", "r²SCAN+rVV10 force constants by finite differences in the DFT code, 4 runs (95 to 99 atoms): 608 to 1,325 s each on 16 vCPUs (AMD EPYC 9755, Intel Xeon).", "r²SCAN+rVV10 force constants by finite differences in the DFT code (4 atoms): 86 s on 8 vCPUs (Intel Xeon).", "single points of a molecule or a capped cluster in HSE06-D3(BJ), ωB97M-V, r²SCAN+rVV10, in a triple-zeta basis, in the DFT code, 5 runs (4 to 16 atoms): 5 to 54 s each on 8 vCPUs (Intel Xeon).", "CCSD(T) of a molecule or a capped cluster in a triple-zeta basis, with MP2 in a quadruple-zeta one, in the DFT code (12 atoms): 66 s on 16 vCPUs (Intel Xeon).", "CCSD(T) of a molecule or a capped cluster in a triple-zeta basis, with MP2 in a quadruple-zeta one, in the DFT code (4 atoms): 35 s on 8 vCPUs (Intel Xeon).", "CCSD(T) of a molecule or a capped cluster in a triple-zeta basis, with MP2 in a quadruple-zeta one, in the DFT code, 3 runs (16 atoms): 47 to 50 s each on 32 vCPUs (Intel Xeon)."]}